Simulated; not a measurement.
{"formula": "Ta5S8", "space_group": "C2/m", "property": "surface energy and work function", "of": {"face": "(7 1 1)", "termination": "4 S, with 5 Ta at 0.40 Å beneath it as cut"}, "method": {"name": "r²SCAN+rVV10 on a slab", "program": "dft", "known_error": "In our r²SCAN tests on four faces of Fe and Ni, work functions were 0.25 to 1.0 eV too low, and Fe's mean surface energy matched measurement; other magnets' are untested."}, "notes": ["The slab was started in the crystal's magnetic order, and no other was tried at the face.", "The surface stress is rough: in our test on one face of a metal, it went from 0.8 to 1.9 N/m with the mesh and the thickness.", "Layers, chains or molecules can stay where the learned potential left them, with forces under the limit, so the outer atoms' moves are unsure.", "The cut breaks 12.6 Ta–S (2.44 to 2.53 Å) and 9.9 Ta–Ta (3.22 to 3.34 Å) bonds per nm², for the two new faces together.", "The slab is bare and stoichiometric. A learned potential (PET-OMat) chose its cut and starting positions, from which r²SCAN+rVV10 relaxed it, with its middle held. A reconstruction may have been missed, and no other thickness was tried.", "The values leave out spin–orbit coupling."], "caution": "Some of these results are doubtful; see the notes after them.", "structure": {"cell": {"a": 25.487, "b": 3.261, "c": 5.747, "beta": 102.03}, "sites": [["Ta", "2a", 0, 0, 0], ["Ta", "4i", 0.1293, 0, 0.1302], ["Ta", "4i", 0.3717, 0, 0.3631], ["S", "4i", 0.0637, 0, 0.7393], ["S", "4i", 0.1914, 0, 0.8587], ["S", "4i", 0.3093, 0, 0.6411], ["S", "4i", 0.4371, 0, 0.7548]], "relaxed_in": "r²SCAN+rVV10", "starting_structure": "a calculated one from the Materials Project", "slab": {"atoms": 130, "thickness_A": 10.5, "surface_cell": {"a": 13.22, "b": 17.1, "gamma": 101.1}}}, "values": {"surface_energy_J_per_m2": 1.1, "work_function_eV": 5.03, "tensile_surface_stress_averaged_over_directions_N_per_m": 0.5, "outer_atoms_move_out_from_slab_middle_A": {"S": {"least": 0.09, "greatest": 0.69}}}, "ground_state": {"method": "r²SCAN+rVV10", "program": "dft", "energy_above_hull_meV_per_atom": 35, "magnetic_order": "antiferromagnetic"}, "notes_on_the_results": {"notes": ["Relaxing moves S atoms by up to 2.4 Å, so the values are of a face that has rearranged, and may no longer end as it was cut.", "The remaining notes are on the crystal's structure and ground state.", "The crystal lies 35 meV per atom above another structure of this formula, one built by analogy with a form of Nb₄VS₈, in space group P6_3/mmc.", "Only some starts reach its moments, and DFT often gives such a metal moments that the real one lacks, so this one's may not be real.", "Spin–orbit coupling takes the ground state's largest spin moment from 0.18 to 0.12 μB."]}, "run_times": {"this_property": ["The learned potential PET-OMat, first guess at the structure, which DFT may not use (26 atoms): 14 s on 4 vCPUs (AMD EPYC).", "The learned potential PET-OMat, screening and relaxations of candidate slabs, 6 runs: from 10 s (at most 96 atoms) to 3.8 min (at most 161 atoms, 5 faces) on 16 vCPUs (AMD EPYC), summing to 12 min.", "r²SCAN+rVV10 relaxation in a fixed cell, 3 runs (spin-polarised, cell with vacuum): from 4.2 min (52 atoms, 18 k-points, 9 steps) to 11 min (130 atoms, 9 k-points, 8 steps) on 16 vCPUs (AMD EPYC), summing to 21 min.", "r²SCAN+rVV10 single point, 6 runs (spin-polarised): from 2.5 min (26 atoms, 504 k-points) to 8.6 min (130 atoms, 20 k-points, cell with vacuum) on 16 vCPUs (AMD EPYC), summing to 29 min.", "Together these used 17 vCPU-hours.", "These runs were for 3 cuts of its faces together."]}}